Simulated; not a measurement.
{"formula": "Ba2AgS2I2", "space_group": "I4/mmm", "property": "electric field gradients and quadrupole couplings", "method": {"name": "r²SCAN+rVV10", "program": "dft", "known_error": "In our tests on 74 crystals, 83 quadrupole couplings of various elements lay typically 10% from the measured ones, and within 25% four times in five, though small ones can be far off."}, "notes": ["The gradients are for atoms at rest. Vzz is the tensor's principal value of largest size. A coupling is the size of eQVzz/h, for the isotope's tabulated quadrupole moment Q (Stone, IAEA, INDC(NDS)-0833, 2021).", "Spin–orbit coupling is left out, which can move the gradients at and beside I. In our tests it moved some heavy elements' by next to nothing, and Bi's in Bi₂Se₃ by over half."], "caution": "Some of these results are doubtful; see the notes after them.", "structure": {"cell": {"a": 4.922, "c": 18.21}, "sites": [["Ag", "2a", 0, 0, 0], ["Ba", "4e", 0, 0, 0.3859], ["S", "4c", 0, 0.5, 0], ["I", "4e", 0, 0, 0.1852]], "relaxed_in": "r²SCAN+rVV10", "starting_structure": "a calculated one, made by putting other elements into a structure from the Materials Project or the Crystallography Open Database and relaxing it with the learned potential PET-OMat"}, "values": {"sites": {"Ag": {"Vzz_1e21_V_per_m2": 2.5, "asymmetry": 0.0}, "Ba": {"Vzz_1e21_V_per_m2": -2.67, "asymmetry": 0.0, "isotope": "137Ba", "quadrupole_coupling_size_MHz": 15.2, "highest_NQR_line_MHz": 7.61}, "S": {"Vzz_1e21_V_per_m2": 16.2, "asymmetry": 0.07, "isotope": "33S", "quadrupole_coupling_size_MHz": 27.3, "highest_NQR_line_MHz": 13.6}, "I": {"Vzz_1e21_V_per_m2": -1.07, "asymmetry": 0.0, "Vzz_axis": "along c (along its bonds to Ag and Ba)", "isotope": "127I", "quadrupole_coupling_size_MHz": 17.8, "highest_NQR_line_MHz": 5.35}}}, "ground_state": {"method": "r²SCAN+rVV10", "program": "dft", "energy_above_hull_meV_per_atom": 0, "magnetic_order": "none"}, "notes_on_the_results": {"notes": ["By Löwdin's projections, I's p orbital along the axis of Vzz holds 1.79 electrons, and the two across it 1.79 each on average. These counts move charge from anions to cations, so they compare only between sites with like neighbours, and to about 0.03 electron. In our tests an imbalance of under 0.2 electron followed the gradient poorly.", "At Ag, Ba and S, a coarser mesh of k-points may change the gradient by up to a quarter, or by 0.04 × 10²¹ V/m² where it is small."]}, "run_times": {"this_property": ["r²SCAN+rVV10 single point with electric field gradients, 2 runs (7 atoms): 10 s (972 k-points) and 17 s (1,728 k-points) on 16 vCPUs (Intel Xeon).", "r²SCAN+rVV10 single point (7 atoms, 392 k-points): 62 s on 4 vCPUs (Intel Xeon).", "Together these used 11 vCPU-minutes."]}}